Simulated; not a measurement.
{"formula": "VBO3", "space_group": "R-3c", "property": "relaxed structure and ground state", "method": {"name": "B3LYP", "program": "dft", "in_general": "The crystal is relaxed with density functional theory in a plane-wave PAW code, using B3LYP, a hybrid functional that was fitted to molecules, with a fifth of exact exchange, with spin. DFT starts from a learned potential's guess (PET-MAD or PET-OMat) where that lies near the starting structure, and from the starting structure too where the guess goes far. A few collinear magnetic orders are tried wherever a moment survives, and the relaxation keeps the starting symmetry unless such an order lowers it. All this is at 0 K, for perfectly ordered crystals, without zero-point energy, spin–orbit coupling, a Hubbard U or long-range dispersion forces. Here r²SCAN relaxes each crystal first and searches its magnetic orders. B3LYP then relaxes it again on a coarser k-mesh, and its energy is corrected to the usual mesh by the change that r²SCAN shows between the two. In HSE06, where we tested it, that leaves an error of about 2 meV per atom in an insulator, and up to 20 in a metal. Where both functionals give a crystal no moments and a gap of over 0.15 eV, and r²SCAN shows that the coarser mesh displaces its structure, that is corrected in the same way."}, "structure": {"cell": {"a": 4.642, "c": 14.728}, "sites": [["V", "6b", 0, 0, 0], ["B", "6a", 0, 0, 0.25], ["O", "18e", 0.2967, 0, 0.25]], "relaxed_in": "B3LYP", "starting_structure": "a measured one from the Crystallography Open Database", "before_relaxation": {"space_group": "R-3c", "cell": {"a": 4.62, "c": 14.509}, "sites": [["V", "6b", 0, 0, 0], ["B", "6a", 0, 0, 0.25], ["O", "18e", 0.3003, 0, 0.25]]}}, "values": {"volume_Å3_per_atom": 9.16, "density_g_per_cm3": 3.98, "band_gap_eV": 2.94, "least_direct_gap_eV": 3.03, "magnetic_order": "ferromagnetic", "net_spin_moment_μB_per_formula_unit": 2.0, "largest_atomic_spin_moment_μB": 1.61}, "measured": ["Measured at an unlisted temperature: a = 4.620 Å and c = 14.509 Å (Huppertz and Haberer, Zeitschrift für Naturforschung B 63, 713, 2008; COD 7209472). That crystal was made under high pressure. The relaxed volume is 2.5% larger. In the measured cell, the relaxed fractional coordinates put every atom within 0.02 Å of its measured place."], "notes_on_the_results": {"notes": ["Relaxed VBO₃: space group R-3c, 10 atoms in the primitive cell, 9.16 Å³ per atom, 3.98 g/cm³", "Neighbours: V has 6 O at 2.05 Å [VO₆ octahedron]. B has 3 O at 1.38 Å. O has 1 B at 1.38 Å and 2 V at 2.05 Å. The shortest V–V distance is 3.63 Å.", "Formation energy: −2.795 eV per atom, from bcc V (space group Im-3m), α-rhombohedral B (space group R-3m) and O₂ molecules.", "Magnetism: ferromagnetic, with a net moment of 2.00 μB per formula unit (μ₀M = 0.509 T). The moments within atomic spheres, whose radii are about 0.4 of each atom's shortest bond and so grow with it, are V 1.61 μB. r²SCAN searched the magnetic orders from eight collinear starts, and its best with opposed spins was then relaxed in B3LYP too. In B3LYP that lies 2.7 meV per V above parallel spins. In r²SCAN itself, the best order with opposed spins lies 11.0 meV per V above parallel spins.", "r²SCAN had relaxed the crystal to 8.95 Å³ per atom.", "Band gap (B3LYP): 2.94 eV, indirect, from a point near k = (0, 0.25, 0.71) to Γ. Both edges belong to the majority spin. The least direct gap within one spin is 3.03 eV, at Γ. On this structure r²SCAN's gap is 0.40 eV, and its least direct gap within one spin is 0.45 eV. Here k is in the reciprocal axes of the conventional cell."]}, "run_times": {"this_calculation": ["The learned potential PET-OMat, first guess at the structure, which DFT may not use (10 atoms): 8 s on 4 vCPUs (AMD EPYC).", "r²SCAN single point, 12 runs: from 5 s (10 atoms, 100 k-points, spin-polarised) to 20 s (20 atoms, 54 k-points, spin-polarised) on 4 vCPUs, summing to 2.0 min.", "r²SCAN single point, 7 runs (spin-polarised): from 6 s (20 atoms, 100 k-points, light settings) to 23 s (40 atoms, 128 k-points) on 16 vCPUs, summing to 95 s.", "r²SCAN relaxation, 2 runs (spin-polarised): 14 s (10 atoms, 200 k-points, 6 steps) and 14 s (20 atoms, 256 k-points, 5 steps) on 16 vCPUs.", "B3LYP single point, 3 runs (spin-polarised): from 11 s (10 atoms, 108 k-points) to 40 s (20 atoms, 54 k-points) on 16 vCPUs (AMD EPYC), summing to 70 s.", "PBEsol+U single point, 4 runs (spin-polarised): from 5 s (10 atoms, 25 k-points) to 10 s (20 atoms, 18 k-points) on 4 vCPUs (Intel Xeon), summing to 27 s.", "PBEsol+U search for the lowest filling of the orbitals, 2 runs (spin-polarised, light settings): 16 s (10 atoms, 25 k-points) and 2.1 min (20 atoms, 18 k-points) on 4 vCPUs (Intel Xeon).", "B3LYP single point, 2 runs (spin-polarised): 25 s (10 atoms, 108 k-points) and 2.1 min (20 atoms, 54 k-points) on 16 vCPUs (AMD EPYC).", "B3LYP relaxation, 2 runs (spin-polarised, 5 steps): 34 s (10 atoms, 108 k-points) and 2.2 min (20 atoms, 54 k-points) on 16 vCPUs.", "r²SCAN single point with band energies (10 atoms, 448 k-points, bands at 166 k-points, spin-polarised): 8 s on 16 vCPUs (AMD EPYC).", "r²SCAN single point with band energies (10 atoms, 448 k-points, bands at 15 k-points, spin-polarised): 14 s on 4 vCPUs (Intel Xeon).", "B3LYP single point with band energies (10 atoms, 108 k-points, bands at 1 k-point, spin-polarised): 26 s on 16 vCPUs (AMD EPYC).", "Together these used 2.8 vCPU-hours."]}}